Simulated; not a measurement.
{"formula": "Sc4Ir2Si", "space_group": "R-3m", "property": "electric field gradients and quadrupole couplings", "method": {"name": "r²SCAN", "program": "dft", "known_error": "These runs use's own PAW data, which differ from the ground state's."}, "notes": ["The gradients are for atoms at rest. Vzz is the tensor's principal value of largest size. A coupling is the size of eQVzz/h, for the isotope's tabulated quadrupole moment Q (Stone, IAEA, INDC(NDS)-0833, 2021). A site's number counts its element's sites in the structure's order.", "Spin–orbit coupling is left out, which can move the gradients at and beside Ir. In our tests it moved some heavy elements' by next to nothing, and Bi's in Bi₂Se₃ by over half."], "caution": "Some of these results are doubtful; see the notes after them.", "structure": {"cell": {"a": 4.533, "c": 22.174}, "sites": [["Sc", "6c", 0, 0, 0.1293], ["Sc", "6c", 0, 0, 0.3821], ["Ir", "6c", 0, 0, 0.2532], ["Si", "3a", 0, 0, 0]], "relaxed_in": "r²SCAN", "starting_structure": "a calculated one from the Alexandria database"}, "values": {"sites": {"Sc1": {"Vzz_1e21_V_per_m2": -2.93, "asymmetry": 0.0, "isotope": "45Sc", "quadrupole_coupling_size_MHz": 15.6, "highest_NQR_line_MHz": 3.34}, "Sc2": {"Vzz_1e21_V_per_m2": 2.14, "asymmetry": 0.0, "isotope": "45Sc", "quadrupole_coupling_size_MHz": 11.4, "highest_NQR_line_MHz": 2.44}, "Ir": {"Vzz_1e21_V_per_m2": -6.53, "asymmetry": 0.0, "Vzz_axis": "along c (towards a neighbouring Sc)", "isotope": "191Ir", "quadrupole_coupling_size_MHz": 129, "highest_NQR_line_MHz": 64.4}, "Si": {"Vzz_1e21_V_per_m2": -0.53, "asymmetry": 0.0}}}, "ground_state": {"method": "r²SCAN", "program": "dft", "energy_above_hull_meV_per_atom": 100, "magnetic_order": "none"}, "notes_on_the_results": {"notes": ["By Löwdin's projections in the DFT code, Ir's d orbitals hold 8.16 electrons, and dxy + dx²−y² − (dxz + dyz)/2 − dz² is +0.01, with z along the axis of Vzz. These counts move charge from anions to cations, so they compare only between sites with like neighbours, and to about 0.03 electron. A positive imbalance makes Vzz more positive, but uneven p orbitals, which aren't counted, often outweigh it.", "The gradient at Ir is less sure than the known error says.", "At Sc1, Sc2 and Si, a coarser mesh of k-points may change the gradient by up to a quarter, or by 0.04 × 10²¹ V/m² where it is small."]}, "run_times": {"this_property": ["r²SCAN single point with electric field gradients (7 atoms, 2,916 k-points): 78 s on 4 vCPUs (Intel Xeon).", "r²SCAN single point with electric field gradients on a coarser k-mesh as a check (7 atoms, 1,372 k-points): 53 s on 4 vCPUs (Intel Xeon).", "r²SCAN single point (7 atoms, 864 k-points): 18 s on 4 vCPUs (Intel Xeon).", "Together these used 9.9 vCPU-minutes."]}}